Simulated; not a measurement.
{"formula": "Ba3Au4Sb2", "space_group": "C2/m", "property": "Bader charges", "method": {"name": "r²SCAN+rVV10, with Bader's analysis of the density", "program": "our DFT code", "known_error": "In our tests on over 100 crystals, our DFT code's and VASP's mean charges of an element differed by 0.01 e in the median, and by about 0.3 e at most, in perchlorates, where our DFT code's match a calculation with all the electrons."}, "notes": ["Sites are numbered by element in the order of the structure's list, and are given only where an element's atoms differ by 0.05 e or more.", "A Bader charge is not an oxidation state: in a salt it's usually smaller, and in an alloy it also counts how the atoms share the space.", "Our own script averages the atoms' charges, and gives any maximum of the density on a bond between two like atoms of a non-metal or metalloid to those atoms.", "Electrons between the atoms, as in an electride, count as an atom's unless the density has a maximum there.", "The values leave out spin–orbit coupling."], "values": {"mean_charges_e": {"Ba": 1.36, "Au": -0.74, "Sb": -0.57}, "charges_of_unlike_sites_e": {"Au1": -0.77, "Au2": -0.7}, "mean_basin_volumes_Å3": {"Ba": 26.9, "Au": 29.9, "Sb": 33.7}}, "structure": {"cell": {"a": 12.272, "b": 4.754, "c": 9.494, "beta": 104.89}, "sites": [["Ba", "2a", 0, 0, 0], ["Ba", "4i", 0.3354, 0, 0.3303], ["Au", "4i", 0.0554, 0, 0.3899], ["Au", "4i", 0.2777, 0, 0.9434], ["Sb", "4i", 0.3894, 0, 0.7187]], "relaxed_in": "r²SCAN+rVV10", "starting_structure": "a calculated one from the Alexandria database"}, "ground_state": {"method": "r²SCAN+rVV10", "program": "our DFT code", "energy_above_hull_meV_per_atom": 45, "magnetic_order": "none"}, "run_times": {"this_property": ["Our DFT code, r²SCAN+rVV10 single point with Bader charges (9 atoms, 384 k-points): 20 s on 16 vCPUs (AMD EPYC)."]}}